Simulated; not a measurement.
{"step": "cyclo[CH(SiH2)CHCHCHCH]* → (Cp)* + SiH2*", "abbreviations": {"Cp": "cyclopentadienyl, C5H5"}, "face": "NiSi₂(111)", "about": "Part of a network of reactions for the thermal atomic layer deposition of NiSi2 on itself. The slab was cut from the crystal at rev-vdW-DF2's lattice (a = 5.437 Å), and is 10.9 Å thick, with its lowest 50% of atoms held and Si outermost. In rev-vdW-DF2 it had the lowest surface energy of 18 endings of 9 low-index faces that aren't polar, each in its smallest cell, at chemical potentials midway between those of the film's equilibria with its two neighbouring solids. In rev-vdW-DF2's tests of this slab with Cl, CO and an adatom, a finer k-mesh than the energies' moved an energy of adsorption by up to 0.02 eV (2.5%), a wider cell (where the site was the same) by 0.009 eV (1.1%), and more held layers by 0.01 eV (1.2%), where the percentages are of those energies' mean size.", "method": "Plane-wave PAW DFT in our DFT code. rev-vdW-DF2 made the structures and vibrations, from starts that learned potentials proposed, and r²SCAN+rVV10, optB88-vdW and RPBE are single points on those structures. optB88-vdW is close kin to rev-vdW-DF2, so their agreement shows little, and RPBE has no dispersion, so it binds large fragments too weakly. A star marks what is adsorbed. Each fragment is alone in its cell on a clean face, where a film that grows is crowded and rough. Energies are electronic, with no zero-point energy unless they say so. The slab is Ni36Si72, with its lowest 54 atoms held, in a cell of 1.15 nm² by 27.5 Å, with a dipole correction. Its k-mesh is 2×2 shifted for structures and 3×3 shifted for energies, which are extrapolated from a Gaussian smearing of 0.2 eV. Each energy had a search for lower electronic states. rev-vdW-DF2's also tested for a magnet, and the other methods have spin only where it found one. Wavenumbers are with the slab held still, so by the reduced mass the stretch of a bond to one of its atoms is too low, by up to about half where that atom is much the lighter. Reactants and products are each at their lowest found, and apart, from runs that aren't among those timed here. Atoms count as bonded within 1.22 times the sum of their covalent radii plus 0.1 Å, and hollows of different stacking aren't told apart.", "search": "The learned potential PET-MAD began 18 scans and 40 guesses with the bonds half made, and refined the lowest, which it also tried at 24 other places. Another learned potential climbed from 32 copies of the lowest tops. DFT tried 4 of the lowest paths, and a lower one may exist. Moves between sites and conformers are taken to be faster than the step. One calculator jumped between all these structures, which is the likely cause of any warning on its trajectory's energy.", "known_errors": ["Against 15 barriers of small molecules on Ru, Rh, Ir and NiAl, derived from measurements (three are those of functionals that match molecular beams, one of them RPBE), the mean absolute error was 0.41 eV (46% of the mean size) in rev-vdW-DF2, 0.50 (55%) in r²SCAN+rVV10, 0.35 (39%) in optB88-vdW and 0.16 (18%) in RPBE. On average rev-vdW-DF2 put the 7 from the gas 0.56 eV (77%) too low, the 5 splittings on the surface 0.29 eV (31%) too low and the 3 recombinations 0.28 eV (22%) too high. In rev-vdW-DF2, 29 differences between them of over 0.2 eV (0.87 on average) were 58% off, and 86% had the right sign. So rev-vdW-DF2 missed our pass mark (0.2 eV and 25%, with differences under 50% off and 85% right in sign). RPBE met it. Trends between faces are barely tested. No measured case had a halogen, a precursor or a large ligand, or was on Mo or a silicide.", "A random 162 steps were searched again on PET-MAD alone, about three times as hard and from another seed. In rev-vdW-DF2 its top was over 0.1 eV lower (about 14% of a typical barrier) in 24, and that much higher in 11. Only 10 of the lower ones were converged saddles that lead to the products, and those were at most 0.5 eV lower.", "As a test of the program alone, VASP made r²SCAN+rVV10 single points on the same structures for 1099 steps of smaller fragments without spin. Its barriers differed from our DFT code's by a mean 0.004 eV (0.6% of their mean size), and by at most 0.03."], "outcome": "The top is a saddle that was converged on DFT's forces, with a negative curvature along its mode. DFT relaxations from its two sides gave the structures before and after it. Those could stop at 0.05 eV/Å, so either may be a shelf and no true minimum.", "top_above_the_reactants_eV": {"rev-vdW-DF2": 1.23, "r²SCAN+rVV10": 1.36, "optB88-vdW": 1.25, "RPBE": 1.11, "range": "0.25 eV, 20% of their mean size (0.13 eV without RPBE)"}, "reaction_energy_eV": {"rev-vdW-DF2": 0.4, "r²SCAN+rVV10": 0.48, "optB88-vdW": 0.43, "RPBE": 0.22, "range": "0.26 eV, 68% of their mean size (0.08 eV without RPBE)", "signs": "agree"}, "rates": {"about": "By transition-state theory, at kT/h over the highest in free energy of the top and the two sides, with no tunnelling, diffusion or count of equivalent paths. Where two fragments meet, a constant is per site, and is to be multiplied by both coverages. The adsorbate's atoms vibrate harmonically on a rigid slab, with imaginary modes and those under 50 cm⁻¹ raised to that, which understates the entropy of what is loosely bound.", "°C": [200, 300, 400], "forward": {"rev-vdW-DF2_zero_point_change_to_the_top_eV": -0.07, "rev-vdW-DF2_prefactor_over_the_top_at_300_°C_per_s": "1.6e+14", "log10_rate_constant_per_s": {"rev-vdW-DF2": [1.7, 4.0, 5.6], "r²SCAN+rVV10": [0.3, 2.9, 4.6], "optB88-vdW": [1.6, 3.9, 5.5], "RPBE": [2.9, 5.0, 6.5], "range": [2.6, 2.1, 1.9], "range_without_RPBE": [1.4, 1.1, 1.0]}}, "backward": {"rev-vdW-DF2_zero_point_change_to_the_top_eV": -0.02, "rev-vdW-DF2_prefactor_over_the_top_at_300_°C_per_s": "2.9e+12", "log10_rate_constant_per_s": {"rev-vdW-DF2": [3.8, 5.3, 6.4], "r²SCAN+rVV10": [3.3, 4.9, 6.0], "optB88-vdW": [4.0, 5.5, 6.5], "RPBE": [3.1, 4.7, 5.9], "range": [0.9, 0.8, 0.6], "range_without_RPBE": [0.7, 0.6, 0.5]}}}, "in_rev-vdW-DF2": {"apart": {"cyclo[CH(SiH2)CHCHCHCH]*": "Si to 1 Si; C to 1 Si (×2)", "(Cp)*": "C to 1 Si", "SiH2*": "Si to 1 Ni and 2 Si"}, "along_the_path": {"before": {"eV_against_the_top_on_the_structures_mesh": -0.52, "parting_Si1–C4_Å": 1.93, "bonded": "Si to 1 Si"}, "top": {"eV_against_the_top_on_the_structures_mesh": 0.0, "parting_Si1–C4_Å": 2.51, "bonded": "Si to 1 Si; C to 1 Si"}, "after": {"eV_against_the_top_on_the_structures_mesh": -0.75, "parting_Si1–C4_Å": 3.85, "bonded": "Si to 1 Ni and 2 Si; C to 1 Si"}}, "at_the_top": {"bonds_to_the_slab_Å": {"Si1–Si(s)": [2.26], "C10–Si(s)": [2.04]}, "own_bonds_Å": {"Si1–H2": 1.49, "Si1–H3": 1.5, "C4–C6": 1.46, "C6–C8": 1.36, "C8–C10": 1.48, "C4–C12": 1.39, "C10–C12": 1.46}, "bader_charge_e": -0.54, "bader_charges_e": {"Si1": 1.24, "C4": -0.17, "C6": -0.04, "C8": -0.05, "C10": -0.47, "C12": -0.04}, "work_function_eV": {"clean": 4.74, "with_it": 4.09}, "largest_move_of_a_slab_atom_Å": 0.15, "wavenumbers_cm-1": "196i 58 73 91 120 134 193 241 319 403 533 543 577 605 698 756 791 798 824 860 883 893 954 981 1014 1050 1089 1206 1271 1351 1394 1500 2114 2155 2974 3042 3109 3115 3130", "structure_Å": "Si1 0.00 0.00 1.92; H2 -1.30 -0.66 2.23; H3 1.09 -0.47 2.83; C4 -0.69 2.05 3.18; H5 -0.07 1.47 3.87; C6 -2.15 2.07 3.18; H7 -2.78 1.28 3.60; C8 -2.58 3.21 2.58; H9 -3.61 3.51 2.42; C10 -1.41 3.98 2.10; H11 -1.39 5.07 2.27; C12 -0.25 3.23 2.57; H13 0.79 3.55 2.46; Si(s) 0.42 0.83 -0.14; Si(s) -1.47 4.06 0.06"}}, "run_times": ["a search for a fragment's poses with the learned potential PET-MAD (121 atoms): 1,168 s on 16 vCPUs (AMD EPYC).", "a search for a step's saddles with the learned potential PET-MAD (121 atoms): 2,509 s on 16 vCPUs (AMD EPYC).", "rev-vdW-DF2 search for a saddle and its ends in our DFT code, with the learned potential PET-MAD choosing the steps, 2 runs (121 atoms): 660 to 708 s each on 16 vCPUs (AMD EPYC).", "rev-vdW-DF2 relaxation of a slab in our DFT code (108 atoms): 33 s on 16 vCPUs (AMD EPYC).", "rev-vdW-DF2 single point on a slab in our DFT code, with a search for lower electronic states, 3 runs (108 to 121 atoms): 26 to 423 s each on 16 vCPUs (AMD EPYC).", "r²SCAN+rVV10 single point on a slab in our DFT code, with a search for lower electronic states, 2 runs (108 to 121 atoms): 128 to 185 s each on 16 vCPUs (AMD EPYC).", "optB88-vdW single point on a slab in our DFT code, with a search for lower electronic states, 2 runs (108 to 121 atoms): 47 to 88 s each on 16 vCPUs (AMD EPYC).", "RPBE single point on a slab in our DFT code, with a search for lower electronic states, 2 runs (108 to 121 atoms): 45 to 47 s each on 16 vCPUs (AMD EPYC).", "searches for saddles and their ends with a learned potential, and not DFT (121 atoms): 22 s on one shared H100.", "rev-vdW-DF2 force constants of an adsorbate by finite differences in our DFT code, 3 runs (121 atoms): 455 to 906 s each on 16 vCPUs (AMD EPYC, Intel Xeon)."]}